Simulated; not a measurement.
{"formula": "ScIrGe", "space_group": "P-62m", "property": "optical response and colour of a metal", "method": {"name": "r²SCAN", "program": "dft", "known_error": "In our tests on 21 metals, its reflectance near 633 nm missed the measured one by 4 percentage points in the median, but by 19 to 28 in copper, TiN and AuAl₂, and in an earlier test by 38 in VN."}, "notes": ["The spectrum is that of independent particles, without local fields or spin–orbit coupling. The free electrons' damping isn't calculated, but taken as 0.1 eV. The transitions between bands are smeared by 0.1 eV, and their lifetimes, which would smooth peaks and dips, are left out.", "A reflectance is a flat surface's at normal incidence, and the colour is that of its mirror reflection in daylight. They and ε are means over polarisations. The film is free-standing and has that mean ε, and the sunlight is AM1.5G. The sphere is far smaller than the wavelength, and a value for a range is a mean over photon energy. The dip is the lowest clear local minimum from 390 to 750 nm, and its place is only rough.", "The lowest plasmon is taken as the first energy at which ε₁ rises through zero with an ε₂ under 2, or under 5 if that zero is sharp. The strongest peak of energy loss can lie far higher. Over 8 eV ε₁ often grazes zero, so the plasmon can be many eV wide, and another zero could have counted. Its energy hasn't been tested against measurement."], "caution": "Some of these results are doubtful; see the notes after them.", "structure": {"cell": {"a": 6.638, "c": 3.868}, "sites": [["Sc", "3f", 0.4184, 0, 0], ["Ir", "3g", 0.7544, 0, 0.5], ["Ge", "1a", 0, 0, 0], ["Ge", "2d", "1/3", "2/3", 0.5]], "relaxed_in": "r²SCAN", "starting_structure": "a calculated one from the Open Quantum Materials Database"}, "values": {"unscreened_plasma_energy_of_free_electrons_eV": 4.31, "least_unscreened_plasma_energy_over_polarisations_eV": 1.83, "polarisation_of_plasmon_and_onset": "along c", "lowest_plasmon_eV": 20.22, "interband_onset_eV": null, "reflectance_percent": {"450 nm": 43, "550 nm": 41, "633 nm": 50, "650 nm": 52}, "permittivity_at_633_nm": {"ε1": 3.4, "ε2": 16}, "dip_in_reflectance": {"wavelength_nm": 510, "reflectance_percent": 39}, "interband_ε2": {"0.5 eV": 20, "0.75 eV": 24, "1 eV": 16, "1.25 eV": 18, "1.5 eV": 17, "2 eV": 15, "3 eV": 16, "5 eV": 9.9}, "colour_CIELAB": {"L*": 71, "a*": 8, "b*": 0, "C*": 8}, "sunlight_absorbed_by_an_opaque_piece_percent": 47, "daylight_through_a_10_nm_film_percent": 35, "width_of_hyperbolic_range_eV": 0.25, "absorption_of_a_small_sphere_in_water_um2_per_um3": {"400 to 700 nm": 15, "700 to 1350 nm": 4.5}, "mean_interband_ε2_from_800_to_2500_nm": 19}, "ground_state": {"method": "r²SCAN", "program": "dft", "energy_above_hull_meV_per_atom": 6, "magnetic_order": "none"}, "notes_on_the_results": {"notes": ["The free electrons' plasma energy is 4.31 eV (1.8 across c and 7.0 along c). The plasmon is given for light polarised along c, where the crystal conducts best. That polarisation's ε₁ first rises through zero at 2.36 eV, but with an ε₂ of 6.8 that is too damped to count as a plasmon. The lowest zero that is sharp, or has little loss, is the plasmon at 20.22 eV.", "Up to 8 eV, the mean ε₂ of the transitions between bands has a local peak of 18 at 3.2 eV. For light polarised along c, the ε₂ of the transitions between bands is already over 1 at 0.3 eV, the lowest energy that is looked at, so no onset is given. A clear window, in which it stays under 1 just above the plasmon, is looked for only where the plasmon lies under 5 eV.", "At 633 nm, by axis, ε is 7.1 + 20i across c and −3.9 + 7.6i along c. Depending on the polarisation, it reflects 50% across c and 52% along c, a contrast of 2 points.", "Between 0.5 and 5 eV, a small sphere of it in water absorbs with its most prominent peak at 2.22 eV, where its cross-section for each volume is 17 μm² per μm³ and ε is −1.6 + 7.4i for the polarisation that absorbs most. By 5 eV that cross-section has risen further, to 44. The sphere's plasmon needs ε₁ near −3.5 and a small ε₂.", "From 0.43 eV to 0.68 eV the crystal is hyperbolic: ε₁ is negative for one polarisation and positive for another, and in both larger in size than ε₂. The loss matters least at 0.55 eV, where ε is 27 + 19i across c and −145 + 58i along c. Its lower end is set by the positive ε₁, and just beyond it ε is 17 + 18i across c. Its upper end is set by the positive ε₁, and just beyond it ε is 26 + 27i across c.", "Its free electrons move almost only along one direction. Such a metal often opens a gap by a Peierls distortion, which needs a larger cell or less symmetry than the relaxation allows.", "The remaining notes are on the crystal's structure and ground state.", "The crystal lies 6 meV per atom above another structure of this formula, one from the Materials Project in space group Pnma."]}, "run_times": {"this_property": ["r²SCAN single point with independent-particle optics (9 atoms, 539 k-points, 140 bands, k·p interpolation between the k-points): 99 s on 4 vCPUs (AMD EPYC)."]}}